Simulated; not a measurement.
{"formula": "MnSnS4", "space_group": "P2/m", "property": "dielectric response", "method": {"name": "r²SCAN+rVV10 finite displacements for the vibrations and the Born charges, by forces and Berry phases, and PBEsol+U (U = 3.9 eV on Mn) perturbation theory for the electronic permittivity, at 0 K, in its magnetic order", "program": "dft", "known_error": "In our tests on magnetic insulators, nearly all with a U, PBEsol's electronic permittivity on its own structures was typically 17% above the measured one (17 crystals, whose mean errors ran from 5 to 40%), and in CrN, where it stood in as it does here, both permittivities were about 35% above those of one measured film, but no tested crystal was made of layers or chains."}, "notes": ["The indices and the reflectance, at normal incidence, hold well below the gap and above the vibrations, and the polarisability is by Clausius and Mossotti's relation. A single permittivity is a mean over directions, and the single index and the reflectance follow from the mean electronic permittivity. The principal indices are listed lowest first, and the birefringence is their spread.", "Tensors have x along a and y in the plane of a and b, and a Born tensor is that of the atom at its site's listed position, with a row for each direction of the field. An element's sites are numbered in the structure's order.", "The listed frequencies are harmonic, at Γ and transverse, with each degenerate set given once. Stability away from Γ wasn't calculated.", "The values leave out spin–orbit coupling.", "The remaining notes are on the crystal's structure and ground state.", "Without a U, the gap in r²SCAN+rVV10 of a compound with moments on an open d shell can be several times too narrow.", "r²SCAN+rVV10 can choose the wrong magnetic order, or give one to a crystal that really has none."], "caution": "Some of these results are doubtful; see the notes after them.", "structure": {"cell": {"a": 6.118, "b": 3.535, "c": 5.741, "beta": 90.24}, "sites": [["Mn", "1a", 0, 0, 0], ["Sn", "1e", 0.5, 0.5, 0], ["S", "2m", 0.3141, 0, 0.2472], ["S", "2n", 0.1447, 0.5, 0.7681]], "relaxed_in": "r²SCAN+rVV10", "starting_structure": "a calculated one from the Alexandria database"}, "values": {"static_permittivity": 21.1, "electronic_permittivity": 14.0, "ionic_permittivity": 7.05, "refractive_index": 3.75, "principal_refractive_indices": [3.137, 3.773, 4.244], "birefringence": 1.107, "reflectance_below_the_gap": 0.335, "electronic_polarisability_Å3_per_formula_unit": 24.1, "static_permittivity_tensor": [[24.1, 0, -0.2], [0, 29.0, 0], [-0.2, 0, 10.2]], "electronic_permittivity_tensor": [[14.2, 0, -0.16], [0, 18.0, 0], [-0.16, 0, 9.85]], "born_charges_e": [{"site": "Mn", "mean": 2.88, "tensor": [[2.75, 0, 0.58], [0, 5.21, 0], [0.3, 0, 0.67]]}, {"site": "Sn", "mean": 4.08, "tensor": [[6.38, 0, -0.86], [0, 4.64, 0], [-0.48, 0, 1.23]]}, {"site": "S1", "mean": -1.84, "tensor": [[-2.96, 0, -0.17], [0, -1.86, 0], [-0.11, 0, -0.68]]}, {"site": "S2", "mean": -1.64, "tensor": [[-1.6, 0, 0.31], [0, -3.07, 0], [0.2, 0, -0.27]]}], "infrared_active_frequencies_cm-1": [106, 113, 170, 248, 261, 261, 303, 332, 358], "permittivity_that_each_adds": [0.04, 0.65, 1.76, 2.74, 0.28, 1.33, 0.2, 0.01, 0.05], "other_optical_frequencies_cm-1": [222, 232, 237, 258, 296, 324], "highest_polar_longitudinal_frequency_cm-1": 361}, "ground_state": {"method": "r²SCAN+rVV10", "program": "dft", "energy_above_hull_meV_per_atom": 46, "magnetic_order": "antiferromagnetic"}, "notes_on_the_results": {"notes": ["Perturbation theory here doesn't take r²SCAN with spin, so the electronic permittivity is PBEsol+U's, on the same structure. HSE06 gave no electronic permittivity. The response to a field didn't converge with the k-points of our usual mesh, and no finer one was run. So PBEsol stood in for HSE06, with a U of 3.9 eV on Mn. In our tests PBEsol+U's value was 8 to 34% above HSE06's in seven magnets, and 81% in one with a narrow gap, so it doesn't compare well with another crystal's in HSE06.", "Light that passes straight through the layers has indices of 3.772 and 4.244, which differ by 0.472.", "For a field straight across the layers the static permittivity is 10.2. Of the 7.05 that the ions add to the mean permittivity, 2.74 comes from the vibration at 248 cm⁻¹ (kinetic energy 54% Mn and 45% S), 1.76 from that at 170 cm⁻¹ (44% S, 43% Sn and 13% Mn) and 1.33 from that at 261 cm⁻¹ (60% S and 32% Mn). The lowest vibration that adds 0.1 or more is at 113 cm⁻¹ (42% Sn, 31% S and 28% Mn), and adds 0.65. The polar vibrations' mean frequency, weighted by what each adds and taken over inverse squares, is 196 cm⁻¹.", "The lowest optical vibration's kinetic energy is 40% Sn, 34% Mn and 26% S, and the highest one's 51% S and 40% Mn.", "With so narrow a gap the electronic permittivity can be far off.", "Whether it has a gap depends on its magnetic state, since it is a metal in at least one other that was tried.", "The structure's symmetry forbids piezoelectricity.", "A comparison in PBEsol, with a U of 3.9 eV on Mn, without dispersion forces, on the crystal relaxed again, gave no result. In PBEsol+U the gap is only 0.08 eV, under our limit of 0.1 eV, below which the response to a field may not be converged. That relaxation, and any run in PBEsol with phonons or Berry phases, count in this record's times, but not in its values.", "A separate calculation in HSE06, on the structure that is given, and free to go on to a finer k-mesh, gave a mean electronic permittivity of 10.48."]}, "run_times": {"this_property": ["r²SCAN+rVV10 finite-difference Γ-point phonons with their ground state (12 atoms, 100 k-points, spin-polarised): 83 s on 16 vCPUs (AMD EPYC).", "r²SCAN+rVV10 single point with Berry-phase polarisation, 13 runs (12 atoms, 231 k-points, spin-polarised): 12 to 51 s each on 16 vCPUs, summing to 4.8 min.", "HSE06 single point (12 atoms, 30 k-points, spin-polarised): 16 s on 16 vCPUs (AMD EPYC).", "HSE06 DFPT permittivity and Born charges with their ground state (12 atoms, 30 k-points, spin-polarised): 30 min on 32 vCPUs (Intel Xeon).", "PBEsol+U single point, 19 runs (12 atoms, spin-polarised): from 5 s (24 k-points, light settings) to 23 s (40 k-points) on 4 vCPUs (Intel Xeon), summing to 3.6 min.", "PBEsol+U search for the lowest filling of the orbitals, 3 runs (12 atoms, 12 k-points, spin-polarised, light settings): 6 to 8 s each on 4 vCPUs (Intel Xeon), summing to 21 s.", "PBEsol+U single point with band energies, 4 runs (12 atoms, spin-polarised): from 9 s (160 k-points, bands at 35 k-points) to 15 s (336 k-points, bands at 260 k-points) on 16 vCPUs (AMD EPYC), summing to 48 s.", "PBEsol+U DFPT permittivity and Born charges with their ground state (12 atoms, 160 k-points, 640-point k-mesh for the field's response in a reduced basis, 6,000-point k-mesh for the sum of the electric susceptibility, spin-polarised): 7.6 min on 16 vCPUs (AMD EPYC).", "PBEsol+U relaxation, 3 runs (12 atoms, spin-polarised): from 14 s (336 k-points, 2 steps) to 30 s (160 k-points, 5 steps) on 16 vCPUs, summing to 73 s.", "Together these used 20 vCPU-hours."]}}